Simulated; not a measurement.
{"formula": "CaNi12", "space_group": "I4/mmm", "property": "plasma frequency and Fermi velocity", "method": {"name": "r²SCAN", "program": "The DFT code and BoltzTraP2 26.3.1", "known_error": "In our tests on 28 metals, its plasma frequencies missed the measured ones by 13% in the median and were mostly too high, most of all in the magnets Fe and FeSn, at 1.7 and 2.6 times the measured."}, "notes": ["BoltzTraP2 interpolated the bands from 847 irreducible k-points. The sums over the Fermi surface are at 300 K, without spin–orbit coupling. The plasma frequency is Drude's, unscreened. All electrons are taken to have one mean free path λ, which isn't calculated. Correlations that make electrons heavier are left out.", "These are the figures of the magnetic order that is given, and can change much with that order.", "The remaining notes are on the crystal's structure and ground state.", "r²SCAN can give a metal moments that are too large, or that the real one lacks, and can choose the wrong order."], "values": {"plasma_frequency_eV": 4.11, "rms_fermi_velocity_1e5_m_per_s": 2.51, "resistivity_times_mean_free_path_1e-16_ohm_m2": 11.3, "lowest_plasma_frequency_eV": 4.03, "highest_plasma_frequency_eV": 4.27, "resistivity_times_mean_free_path_along_best_axis_1e-16_ohm_m2": 10.9, "resistivity_times_mean_free_path_along_worst_axis_1e-16_ohm_m2": 11.4, "spin_polarisation_of_current_percent": 64}, "structure": {"cell": {"a": 8.169, "c": 4.633}, "sites": [["Ca", "2a", 0, 0, 0], ["Ni", "8f", 0.25, 0.25, 0.25], ["Ni", "8i", 0.3564, 0, 0], ["Ni", "8j", 0.2722, 0.5, 0]], "relaxed_in": "r²SCAN", "starting_structure": "a calculated one from the Alexandria database"}, "ground_state": {"method": "r²SCAN", "program": "dft", "energy_above_hull_meV_per_atom": 43, "magnetic_order": "ferromagnetic"}, "notes_on_the_results": {"notes": ["The plasma frequency is 4.03 eV in the ab plane and 4.27 along c, with a root mean square of 4.11.", "The resistivity times λ is 11.4 × 10⁻¹⁶ Ω m² in the ab plane and 10.9 along c, with a harmonic mean of 11.3.", "The mean plasma frequency is 3.72 eV for the majority spin and 1.75 eV for the minority spin, which add in squares. In these sums the two spins have 0.15 and 1.07 states per eV and atom, with root-mean-square velocities of 6.54 and 1.14 × 10⁵ m/s. With one relaxation time, the current's spin polarisation is 64%, in favour of the majority spin."]}, "run_times": {"this_property": ["r²SCAN single point with band energies, 10 runs (13 atoms, 648 k-points, spin-polarised): from 27 s (bands at 60 k-points) to 62 s (bands at 320 k-points) on 16 vCPUs (AMD EPYC), summing to 7.0 min.", "BoltzTraP2, band interpolation and Boltzmann transport, 4 runs (13 atoms): from 20 s (24 bands, 847 irreducible k-points) to 26 s (24 bands, 351 irreducible k-points) on 4 vCPUs (AMD EPYC), summing to 95 s.", "Together these used 2.0 vCPU-hours."]}}